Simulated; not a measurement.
{"formula": "Cu3VS4", "space_group": "P-43m", "property": "Seebeck coefficient against doping and temperature", "of": {"carriers": "holes"}, "method": {"name": "Boltzmann equation at a constant relaxation time, on r²SCAN's bands with spin–orbit coupling", "program": "The DFT code and BoltzTraP2 26.3.1"}, "notes": ["BoltzTraP2 interpolated the bands from 66 k-points that symmetry leaves distinct, and misses further points near the edges by about 1 meV.", "Each mass is that of one parabolic band with as many holes and the same conductivity or Seebeck coefficient. Those are of the holes alone, and count the undoped crystal's own among them.", "While one sign of carrier conducts, the coefficient depends on how the relaxation time changes with energy, and not on its length. The second set of values has scattering in proportion to the density of states, which in doped crystals missed measurements by more, nearly always falling short, and sometimes had the wrong sign.", "The highest power factor is sought among the dopings of 10¹⁷ to 10²¹ per cm³ that give the coefficient the carriers' own sign, and leave the Fermi level within 0.5 eV of the gap.", "Doping only moves the Fermi level in the static crystal's bands, which is crude at 10²¹ per cm³. Phonon drag and polarons are left out, and whether the crystal can be so doped or so heated isn't calculated.", "The remaining notes are on the crystal's structure and ground state.", "r²SCAN puts Cu's and Ag's filled d levels too high, so such a compound's gap is typically 0.6 to 1.1 eV too narrow, and can close."], "caution": "Some of these results are doubtful; see the notes after them.", "structure": {"cell": {"a": 5.375}, "sites": [["Cu", "3c", 0, 0.5, 0.5], ["V", "1b", 0.5, 0.5, 0.5], ["S", "4e", 0.2632, 0.2632, 0.2632]], "relaxed_in": "r²SCAN", "starting_structure": "a measured one from the Crystallography Open Database"}, "values": {"net_doping_per_cm3": [1e+18, 1e+19, 1e+20, 1e+21], "seebeck_coefficient_microvolt_per_K": {"300 K": [571, 377, 205, 75], "600 K": [690, 493, 299, 128], "900 K": [670, 545, 349, 162]}, "seebeck_coefficient_with_scattering_by_density_of_states_microvolt_per_K": {"300 K": [446, 256, 115, 35], "600 K": [590, 393, 211, 77], "900 K": [633, 465, 273, 108]}, "conductivity_over_relaxation_time_1e18_per_ohm_m_s": {"300 K": [0.028, 0.28, 2.8, 27], "600 K": [0.027, 0.27, 2.7, 25], "900 K": [0.03, 0.25, 2.4, 22]}, "undoped_seebeck_coefficient_microvolt_per_K": {"600 K": 601, "900 K": 495}, "undoped_seebeck_coefficient_with_scattering_by_density_of_states_microvolt_per_K": {"600 K": 894, "900 K": 633}, "undoped_conductivity_over_relaxation_time_1e18_per_ohm_m_s": {"600 K": 0.00017, "900 K": 0.014}, "undoped_carriers_of_each_sign_per_cm3": {"600 K": 4900000000000000.0, "900 K": 4.7e+17}, "fermi_level_below_the_valence_band_top_eV": {"300 K": [-0.09, -0.03, 0.04, 0.18], "600 K": [-0.26, -0.14, -0.01, 0.16], "900 K": [-0.44, -0.28, -0.09, 0.12]}, "conductivity_mass_in_electron_masses": {"300 K": [0.99, 0.99, 1.0, 1.0], "600 K": [1.0, 1.0, 1.0, 1.1], "900 K": [1.1, 1.1, 1.2, 1.3]}, "seebeck_mass_in_electron_masses": {"300 K": [1.8, 1.9, 2.2, 2.6], "600 K": [2.3, 2.3, 2.4, 2.4], "900 K": [2.3, 2.3, 2.3, 2.3]}, "highest_power_factor_over_relaxation_time_1e10_W_per_m_K2_s": {"300 K": 16, "600 K": 42, "900 K": 59}, "doping_at_that_power_factor_per_cm3": {"300 K": 5e+20, "600 K": 8e+20, "900 K": 9e+20}, "seebeck_coefficient_at_that_power_factor_microvolt_per_K": {"300 K": 104, "600 K": 146, "900 K": 168}, "gap_of_these_bands_eV": 1.16}, "ground_state": {"method": "r²SCAN", "program": "dft", "energy_above_hull_meV_per_atom": 0, "magnetic_order": "none"}, "notes_on_the_results": {"notes": ["The undoped crystal's own electrons and holes change the coefficient by 10 μV/K or more up to 10¹⁸ per cm³ at 900 K, and the second set's often at heavier doping and lower temperature too. Those values hang on the gap, and on giving electrons and holes the same relaxation time. r²SCAN usually makes a gap too narrow. HSE06 gives these bands a gap of 2.01 eV.", "The bands have a gap of 1.16 eV, against a gap of 1.19 eV without spin–orbit coupling.", "Within 0.3 eV of their top, the valence bands have maxima at R (one valley) and at R (one valley, shared by 2 bands, 0.05 eV lower). Valleys with a barrier of under 15 meV between them count as one.", "The undoped values hang on the gap, and the coefficient above all on the assumption that electrons and holes have the same relaxation time. At 600 K they hold only for a perfect crystal, since a real one's defects can outnumber so few carriers. At 600 K the coefficient can be tens of μV/K off, since the sums count no state over 18 kT from the Fermi level. At 300 K the gap is too wide for the sums to give them."], "on_the_method": {"known_error": "In our only tests with gaps over 1 eV in r²SCAN, on three oxides and TiCoSb, whose gaps reach 2.2 eV, it fell short of all 14 measured coefficients, typically by a third."}}, "run_times": {"this_property": ["r²SCAN+SOC single point with band energies, 2 runs (8 atoms, 54 k-points): 19 s (bands at 11 k-points) and 21 s (bands at 19 k-points) on 4 vCPUs (AMD EPYC).", "r²SCAN+SOC single point with band energies (8 atoms, 54 k-points, bands at 76 k-points): 17 s on 16 vCPUs (AMD EPYC).", "BoltzTraP2, band interpolation and Boltzmann transport (8 atoms, 16 bands, 66 irreducible k-points): 6 s on 4 vCPUs (AMD EPYC).", "BoltzTraP2, band interpolation and search for valleys (8 atoms, 16 bands, 66 irreducible k-points): 2 s on 4 vCPUs (AMD EPYC).", "Together these used 7.7 vCPU-minutes."]}}